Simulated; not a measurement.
{"formula": "La2Fe2P2N", "space_group": "C2/m", "property": "altermagnetism and spin splitting", "method": {"name": "r²SCAN", "program": "dft", "known_error": "Its classing of a given order agreed with a second analysis for all 137 antiferromagnets in our tests, so it is as sure as the calculated order and structure."}, "notes": ["In the calculated order, spins are opposed in half of the Fe–Fe pairs at 2.82 Å and in all at 3.78 Å. The real crystal's pattern can be another.", "The remaining notes are on the crystal's structure and ground state.", "r²SCAN can give a metal moments that are too large, or that the real one lacks, and can choose the wrong order.", "r²SCAN puts the magnetic metals Cr, Fe and Co too low in energy beside many of their compounds, so this crystal's energy above the hull may be too high."], "caution": "The crystal's structure or ground state is in some doubt; see the notes after the results.", "structure": {"cell": {"a": 11.055, "b": 3.824, "c": 6.931, "beta": 123.29}, "sites": [["La", "4i", 0.4452, 0, 0.7002], ["Fe", "4i", 0.1928, 0, 0.0783], ["P", "4i", 0.1858, 0, 0.7311], ["N", "2a", 0, 0, 0]], "relaxed_in": "r²SCAN", "starting_structure": "a calculated one, made by putting other elements into a structure from the Materials Project or the Crystallography Open Database and relaxing it with the learned potential PET-OMat"}, "values": {"is_altermagnet": false, "largest_spin_moment_within_a_sphere_μB": 2.34}, "ground_state": {"method": "r²SCAN", "program": "dft", "energy_above_hull_meV_per_atom": 67, "magnetic_order": "antiferromagnetic"}, "notes_on_the_results": {"notes": ["It isn't an altermagnet, since a translation takes one spin's atoms to the other's, which makes the two spins' bands the same at every k-point. None of the orders that were searched is one.", "The remaining notes are on the crystal's structure and ground state.", "In its magnetic order, a distortion strains the crystal by up to 0.6% and shifts atoms by up to 0.02 Å, which is averaged out in the structure that is given."]}}